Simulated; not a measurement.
{"formula": "Ca2LuWO6", "space_group": "C2/m", "property": "magnetic ground state among collinear orders", "method": {"name": "r²SCAN+U (U = 3 eV on W)", "program": "dft", "known_error": "On oxides and halides with a U in our tests, it told rightly whether a magnet has a net moment or is an antiferromagnet in 158 of 184, missed measured ordered moments by 0.3 μB on average, and gave an order to 10 of 11 that really have none. Its competing phases and elements may have used any of our builds. Put on one zero, their energies agreed within 0.13 meV per atom in nine of ten, but about one magnetic run in fifty ended in another state."}, "notes": ["The moments are spins alone, and a site's is that within a sphere whose radius is about 0.4 of its atom's shortest bond. That holds only a third to three quarters of a 4d or 5d ion's spin.", "The values with spin–orbit coupling rest on a further run, with no atom moved and the spins started along c. All the others leave it out.", "The gap in r²SCAN+U may be too narrow, but a U on Mo or W can also open a gap in a crystal that is really a metal.", "The magnetic orders were compared without spin–orbit coupling, which is strong on W, and can change which is lowest.", "A U can give moments to a compound with one d electron that really has none, as it does the metal SrVO₃, and VO₂, whose ions really pair."], "caution": "Some of these results are doubtful; see the notes after them.", "structure": {"cell": {"a": 9.683, "b": 5.751, "c": 5.672, "beta": 125.28}, "sites": [["Ca", "4i", 0.2484, 0, 0.718], ["Lu", "2a", 0, 0, 0], ["W", "2d", 0, 0.5, 0.5], ["O", "4i", 0.2712, 0, 0.1566], ["O", "8j", 0.0657, 0.2582, 0.3264]], "relaxed_in": "r²SCAN+U (U = 3 eV on W)", "starting_structure": "a calculated one from the Alexandria database"}, "values": {"magnetic_order": "antiferromagnetic", "kind_of_order_is_decided_in_this_method": true, "net_moment_μB_per_formula_unit": 0.0, "site_moments_μB": {"W": [0.43, -0.43]}, "with_spin_orbit": {"sizes_of_spin_moments_μB": {"W": 0.42}}, "without_it_on_the_same_k_points": {"sizes_of_spin_moments_μB": {"W": 0.43}}, "list_of_orders": [{"order": "the ground state's order (spins opposed in half of the W–W pairs at 5.63 Å and 2/3 at 5.67 Å)", "energy_meV_per_magnetic_atom": -10.6}, {"order": "spins opposed in half of the W–W pairs at 5.63 Å and 1/3 at 5.67 Å", "energy_meV_per_magnetic_atom": -8.5}, {"order": "spins opposed in none of the W–W pairs at 5.63 Å and all at 5.67 Å", "energy_meV_per_magnetic_atom": -3.7}, {"order": "spins opposed in all of the W–W pairs at 5.63 Å and 1/3 at 5.67 Å", "energy_meV_per_magnetic_atom": -2.9}, {"order": "parallel spins", "energy_meV_per_magnetic_atom": 0}]}, "ground_state": {"method": "r²SCAN+U", "program": "dft", "energy_above_hull_meV_per_atom": 61}, "notes_on_the_results": {"notes": ["By their coarse meshes of k-points, the list's energies can be several meV off.", "The lowest calculated mixture of competing phases rests on the fitted energy of W, with which that metal's compounds are usually off by 0.1 eV for each of its atoms, and seldom by over 0.3. Alloys and other metal-rich compounds of W are left out in r²SCAN+U, and one of them might lower the mixture.", "Spins are opposed in half of the W–W pairs at 5.63 Å and in 2/3 at 5.67 Å. The spins form alternating (1 1 −1) layers, 4.0 Å apart.", "This is the lowest state found from seven collinear starts. The list's distances and energies, per W, are from rougher runs with fewer k-points, on the structure relaxed from parallel spins. With the full k-points, and relaxed only where that promised a gain, this state lies 10.7 meV per W below parallel spins. Relaxing this order promised next to no gain, so its structure is the one to which the parallel start relaxed. The list leaves out further states, from +0.7 up.", "The electrons with a U may settle in several states, and this is the lowest that a search found in this cell."]}}